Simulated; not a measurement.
{"formula": "BaGa2Te2S2", "space_group": "Cccm", "property": "orbital make-up of the electronic states", "method": {"name": "r²SCAN+rVV10, with Löwdin's projections of the states", "program": "our DFT code", "known_error": "In our tests on 61 crystals, our DFT code and VASP agreed within 0.05 eV on a centre and 1 point on a share nine times in ten, but another choice of orbitals often changes a share by 10 to 60% of itself, and typically moves a centre by 0.1 eV, or by 0.3 for an early metal's d and 0.7 for a metal's p."}, "notes": ["Our DFT code projects the states on free atoms' orbitals, made orthogonal by Löwdin's method, and our own script averages over energy, so counts and shares are approximate.", "A shell's centre is the mean energy of the middle 80% of its filled states, over all its element's atoms, and its marks are the means around their 10% and 90% points. Its count includes its share of the bonds, so a formally empty shell has one too.", "Energies are from the valence-band top, and states are counted down to −17 eV. A shell may have gaps between its marks, so its centre is a mean and needn't be a level. Weight in a distant band can pull a mark far out, and the centre too.", "The shares of the highest filled and the lowest empty state are means over any states that are degenerate with them. Those within 0.3 eV can differ, since a flatter band nearby can outweigh that state.", "The rest of the states lies in shells that aren't named, such as most elements' outer s, or in no orbital, as between the atoms. Most metals' empty p shells aren't projected on, so their neighbours' counts and shares take in part of that weight.", "The empty d shell of Ba is projected on for the shares, and not for the counts.", "The d shell of Ba is wide enough to take in part of the neighbours' states, so its weight in the filled states can be too high.", "These states are calculated without spin–orbit coupling, which would split Ba 5p and Te 5p.", "The remaining notes are on the crystal's structure and ground state.", "The gap in r²SCAN+rVV10 is typically 20 to 30% too narrow, by our tests."], "values": {"filled_shells": {"Ba 5p": {"electrons_per_atom": 6.0, "centre_eV": -12.74, "lower_mark_eV": -13.1, "upper_mark_eV": -12.0}, "Ga 4s": {"electrons_per_atom": 1.0, "centre_eV": -6.79, "lower_mark_eV": -12.9, "upper_mark_eV": -3.9}, "Ga 4p": {"electrons_per_atom": 1.8, "centre_eV": null, "lower_mark_eV": null, "upper_mark_eV": -1.4}, "Te 5s": {"electrons_per_atom": 1.7, "centre_eV": -10.26, "lower_mark_eV": -11.6, "upper_mark_eV": -6.2}, "Te 5p": {"electrons_per_atom": 4.6, "centre_eV": -1.71, "lower_mark_eV": -4.6, "upper_mark_eV": -0.6}, "S 3p": {"electrons_per_atom": 4.8, "centre_eV": -2.32, "lower_mark_eV": -5.1, "upper_mark_eV": -0.9}}, "shares_within_0.3_eV_of_the_valence_band_top_percent": {"Te 5p": 58, "S 3p": 33, "Ga 4p": 5, "Ba 5d": 1, "Te 5s": 1, "the rest": 2}, "shares_within_0.3_eV_of_the_conduction_band_bottom_percent": {"Ga 4s": 39, "Ba 5d": 21, "S 3p": 16, "Te 5p": 14, "Ga 4p": 5, "the rest": 4}, "shares_of_the_highest_filled_state_percent": {"Te 5p": 50, "S 3p": 44, "Ga 4p": 3, "Ba 5d": 1, "the rest": 2}, "shares_of_the_lowest_empty_state_percent": {"Ga 4s": 41, "Ba 5d": 23, "S 3p": 18, "Te 5p": 11, "Ga 4p": 3, "the rest": 4}}, "structure": {"cell": {"a": 6.458, "b": 11.699, "c": 11.446}, "sites": [["Ba", "4a", 0, 0, 0.25], ["Ga", "8l", 0.0193, 0.2616, 0], ["Te", "8k", 0.25, 0.25, 0.3288], ["S", "8l", 0.2288, 0.1003, 0]], "relaxed_in": "r²SCAN+rVV10", "starting_structure": "a calculated one, made by putting other elements into a structure from the Materials Project or the Crystallography Open Database and relaxing it with the learned potential PET-OMat"}, "ground_state": {"method": "r²SCAN+rVV10", "program": "our DFT code", "energy_above_hull_meV_per_atom": 49, "magnetic_order": "none"}, "notes_on_the_results": {"notes": ["Part of Ga 4p lies far down, among the s bands, which pull its lower mark down to −12.4 eV, and can pull its centre too, which comes out at −5.34 eV, so neither is given as a value.", "The highest energy at which Ba 5p holds most of the states is −12.28 eV, and the next band begins 0.25 eV above that."]}, "run_times": {"this_property": ["Our DFT code, r²SCAN+rVV10 single point with density of states, 2 runs (14 atoms, 75 k-points, 500-point k-mesh for the density of states): 33 to 39 s each on 16 vCPUs (AMD EPYC).", "Of these, the runs added for the analysis of the shells (methods run: r²SCAN+rVV10) used 8.8 vCPU-minutes.", "Of these, the runs added for the analysis of the band edges (methods run: r²SCAN+rVV10) used 10 vCPU-minutes.", "A calculation may also rest on runs that weren't added for it."]}}